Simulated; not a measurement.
{"formula": "PaRu3", "space_group": "Pm-3m", "property": "Bader charges", "method": {"name": "r²SCAN, with Bader's analysis of the density", "program": "our DFT code", "known_error": "In our tests on over 100 crystals, our DFT code's and VASP's mean charges of an element differed by 0.01 e in the median, and by about 0.3 e at most, in perchlorates, where our DFT code's match a calculation with all the electrons."}, "notes": ["A Bader charge is not an oxidation state: in a salt it's usually smaller, and in an alloy it also counts how the atoms share the space.", "Our own script averages the atoms' charges, and gives any maximum of the density on a bond between two like atoms of a non-metal or metalloid to those atoms.", "Electrons between the atoms, as in an electride, count as an atom's unless the density has a maximum there.", "The values leave out spin–orbit coupling.", "The remaining notes are on the crystal's structure and ground state.", "Few compounds of Pa have been made, so a missing competing phase is likelier than usual.", "DFT can miss strong correlation in the 5f bands of protactinium, so the real states at the Fermi level may be quite different."], "caution": "The crystal's structure or ground state is in some doubt; see the notes after the results.", "values": {"mean_charges_e": {"Pa": 1.42, "Ru": -0.47}, "mean_basin_volumes_Å3": {"Pa": 16.8, "Ru": 16.0}}, "structure": {"cell": {"a": 4.015}, "sites": [["Pa", "1a", 0, 0, 0], ["Ru", "3c", 0, 0.5, 0.5]], "relaxed_in": "r²SCAN", "starting_structure": "a calculated one from the Alexandria database"}, "ground_state": {"method": "r²SCAN", "program": "our DFT code", "energy_above_hull_meV_per_atom": 0, "magnetic_order": "none"}, "notes_on_the_results": {"notes": ["The remaining notes are on the crystal's structure and ground state.", "Learned potentials relaxed some other structures of this formula and put them higher, and DFT didn't calculate them, so one may still be lower."]}, "run_times": {"this_property": ["Our DFT code, r²SCAN single point with Bader charges (4 atoms, 3,456 k-points): 26 s on 4 vCPUs (Intel Xeon)."]}}